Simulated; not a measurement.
{"material": "amorphous SiO₂/largely crystalline HfO₂ with an oxide layer of 50% Dy and 50% Pa", "family": "dipole layers between amorphous silica and largely crystalline hafnia", "design": {"dopant": "Dy", "codopant": "Pa", "share": 50}, "added_cations_1e14_per_cm2": {"Dy": 3.63, "Pa": 3.63}, "method": "Learned potentials made this structure. NEP89 quenched the two films, and PET-MAD relaxed them, and then, with every mass set to 25 u, melted the middle of the stack at 5000 K, held it at 3200 K for 4.5 ps, cooled it to 1400 K in 9 ps and then to 100 K, and relaxed it. r²SCAN in our DFT code at 500 eV (PAW, Γ point, dipole correction) then relaxed it for up to 12 steps, towards 0.12 eV/Å. Atoms tagged 0 stayed where the potentials put them, and those tagged 2 moved as one body. The undoped stacks' and crystalline oxides' values were calculated beforehand in our DFT code, with the same PAW files. A threshold shift is the vacuum step of a blank, which is the same stack with a layer of HfO₂, less this stack's. The learned potential is poor for open 4f shells, so it melted Y in place of Dy, and only the DFT relaxation tells the two apart. There Dy is trivalent, with its 4f electrons held in the core, so their levels are left out of the gap.", "check_against_measurements": "This method missed its check: for six elements, differences between mean shifts were 0.32 V off, where 0.25 was allowed and predicting no change gives 0.44. That supports a large change's direction, and not its size. The other quantities are unchecked. Measured with Dy alone, in other stacks: about −0.25 V from a 1 nm cap, of which an unknown share reached the interface (Van Elshocht et al., Journal of Vacuum Science and Technology B 27, 209, 2009). No measured shift was compared for Pa.", "limits": "There is no silicon channel, gate metal or fixed charge, and the layer was put at the interface by hand. The potentials have no explicit long-range electrostatics. PET-MAD's energies favour large dipoles more than r²SCAN's do, so it probably exaggerates differences between layers. The slab's free faces can set its gap. The melt's height is fixed by an assumed volume for each oxide, which the added thickness mostly repeats.", "note": "This is one small glass. Its step scatters from glass to glass by 0.6 to 1.2 V, depending on the layer, so only the mean of many is a prediction. A state's shares are as our DFT code divides it among the atoms, and another division would give other shares.", "caution": "Some of these results are doubtful; see the notes after them.", "zero_of_the_shifts": "The blank only adds HfO₂ to HfO₂, which should shift nothing, yet its vacuum step lies 0.26 ± 0.05 V from that of the stack with no layer, for an unknown cause. So the zero of these shifts is unsure by about that much, and those from the blank were mostly more negative than the measured ones. This layer's mean shift is negative from the blank and positive from the stack with no layer, so the calculation doesn't show which way it moves a threshold.", "threshold_shift_of_all_cells_V": {"mean": -0.192, "standard_error": 0.068, "cells": 128, "mean_from_the_stack_with_no_layer": 0.073}, "r2SCAN": {"vacuum_step_hafnia_less_silica_eV": -0.658, "slab_gap_eV": 2.409, "highest_filled_state_shares": {"Si": 0.0, "O": 0.96, "Hf": 0.04, "Dy": 0.0, "Pa": 0.0}, "lowest_empty_state_shares": {"Si": 0.0, "O": 0.11, "Hf": 0.01, "Dy": 0.0, "Pa": 0.88}, "threshold_shift_V": -1.175, "largest_force_left_eV_per_angstrom": 0.086, "dopants": {"Dy": {"effective_coordination_number": 5.87, "oxygen_bond_angstrom": 2.281, "share_of_its_oxygens_on_Si": 0.33, "share_of_its_oxygens_on_Hf": 0.62}, "Pa": {"effective_coordination_number": 4.78, "oxygen_bond_angstrom": 2.137, "share_of_its_oxygens_on_Si": 0.21, "share_of_its_oxygens_on_Hf": 0.58}}, "Si_O_Si_bridges": 43, "oxygens_on_one_Si": 10, "O_O_bonds": 0}, "structure_from_the_learned_potentials": {"cell_angstrom": [10.5, 10.5, 30.0], "elements": "Si O O O O Si O Si O O O O O O O O Si O O O O Si Si O Si Si Si Si O O O O O O O O O Si O O O Si Si O O O Si O Si Si Si Si O O Si O O O O O O O Si Si O O Si Si O Si O O Hf O O O Hf O O Hf O Hf Hf Hf O O O Hf Hf Hf O O O O O O O O O O O Hf O Hf Hf O O O Hf Hf O Hf O Hf O O O O O Hf Hf O O O O O Hf O O O O Hf Hf O Hf O O O O O O O Hf Hf O O O Dy O O O Dy Dy O O O Pa O O Pa O O Pa O O Pa O Dy", "tags": "111110011001101000000000011101110111111111001001100110110110101100000001212111111121211212121212122122221121111111212222212221112212211122221222111111111111111111111111", "positions_angstrom": [[2.573, 0.1, 11.352], [5.962, 3.455, 11.153], [8.66, 1.401, 11.57], [4.049, 0.095, 10.616], [4.253, 2.031, 12.572], [8.188, 0.898, 7.054], [1.486, 5.811, 5.405], [2.735, 2.574, 12.819], [10.31, 9.514, 12.804], [5.612, 6.841, 7.402], [10.018, 4.666, 8.664], [8.413, 3.673, 10.366], [8.943, 1.53, 14.283], [2.063, 1.444, 8.025], [8.721, 9.039, 10.682], [3.98, 1.221, 6.076], [5.26, 0.381, 6.647], [0.76, 6.857, 7.72], [5.217, 0.581, 8.248], [10.128, 4.132, 6.158], [8.543, 2.496, 7.381], [6.962, 6.324, 8.2], [1.515, 7.2, 6.314], [6.756, 0.891, 6.242], [4.861, 9.972, 9.356], [1.968, 5.422, 11.62], [9.544, 2.554, 10.858], [8.048, 1.178, 13.054], [9.312, 0.175, 6.08], [2.551, 3.95, 12.011], [7.07, 5.772, 11.702], [3.159, 6.404, 12.091], [3.102, 7.544, 6.528], [7.644, 10.04, 12.967], [2.579, 2.682, 14.422], [1.919, 1.446, 11.993], [6.257, 9.45, 10.005], [10.294, 4.441, 13.256], [1.572, 10.241, 10.141], [10.434, 1.776, 9.674], [6.47, 5.335, 9.374], [5.542, 2.999, 12.644], [1.259, 4.335, 6.119], [4.125, 8.691, 8.663], [1.57, 5.608, 10.043], [7.865, 5.227, 7.335], [2.407, 1.551, 6.395], [6.8, 6.347, 14.34], [7.803, 6.17, 13.076], [0.943, 5.465, 8.542], [9.067, 4.085, 7.414], [7.74, 9.163, 9.401], [8.521, 7.617, 12.99], [0.387, 9.993, 7.944], [8.882, 9.062, 12.303], [10.371, 3.298, 12.048], [1.448, 0.438, 5.699], [5.476, 8.337, 15.318], [1.146, 0.81, 15.498], [7.754, 7.709, 8.633], [0.692, 5.664, 12.6], [8.077, 10.421, 8.399], [7.049, 4.531, 10.643], [2.136, 2.054, 15.882], [0.643, 8.482, 5.762], [5.111, 9.277, 6.323], [0.287, 9.986, 6.321], [4.492, 8.036, 7.206], [2.027, 2.975, 5.661], [0.948, 0.635, 8.946], [1.867, 4.512, 7.622], [0.18, 4.093, 14.752], [8.453, 9.695, 23.056], [9.04, 2.72, 20.804], [4.572, 9.688, 24.542], [6.074, 2.757, 21.02], [5.619, 0.888, 20.552], [3.261, 9.413, 20.756], [8.924, 7.612, 18.741], [2.588, 2.534, 18.855], [3.601, 7.364, 18.677], [4.74, 7.9, 20.499], [0.618, 0.934, 24.153], [4.961, 4.294, 20.53], [7.338, 0.946, 22.773], [4.174, 5.952, 15.965], [8.681, 6.191, 20.939], [5.869, 0.941, 24.167], [0.067, 8.059, 17.406], [3.21, 6.18, 23.062], [9.151, 6.597, 16.328], [1.763, 9.682, 24.581], [9.048, 4.798, 18.75], [4.572, 6.183, 24.544], [3.448, 6.1, 20.946], [1.764, 6.179, 24.581], [2.843, 9.699, 12.668], [7.017, 6.195, 24.595], [1.767, 2.68, 24.58], [4.394, 9.545, 17.686], [4.622, 4.439, 22.579], [0.62, 7.932, 24.158], [4.618, 0.936, 22.581], [0.619, 4.432, 24.157], [2.185, 5.92, 19.29], [5.984, 9.392, 20.595], [4.575, 2.691, 24.536], [6.493, 6.574, 17.398], [5.276, 4.704, 17.243], [9.937, 7.937, 20.483], [1.009, 8.494, 19.316], [7.527, 6.057, 19.143], [0.698, 6.233, 20.602], [10.016, 4.498, 20.466], [9.865, 0.946, 22.569], [3.344, 2.991, 20.805], [9.869, 7.94, 22.574], [4.622, 7.931, 22.584], [9.822, 9.695, 24.527], [5.869, 4.442, 24.169], [8.455, 6.195, 23.062], [6.336, 4.398, 18.913], [7.34, 7.943, 22.776], [7.018, 2.693, 24.589], [7.015, 9.693, 24.586], [8.969, 9.702, 20.86], [3.792, 7.98, 16.635], [6.002, 6.315, 20.479], [2.091, 0.932, 22.765], [9.824, 6.19, 24.535], [6.62, 1.935, 13.216], [8.453, 2.696, 23.058], [3.208, 9.682, 23.064], [1.066, 6.244, 17.587], [2.63, 9.831, 18.9], [5.733, 3.041, 16.505], [9.867, 4.443, 22.573], [2.096, 7.93, 22.772], [7.34, 4.448, 22.778], [2.092, 4.431, 22.767], [9.402, 2.175, 17.74], [9.826, 2.691, 24.529], [5.871, 7.939, 24.171], [3.208, 2.683, 23.059], [5.322, 8.032, 12.595], [3.732, 4.444, 18.616], [8.763, 4.937, 13.342], [10.298, 4.459, 16.874], [3.129, 8.004, 14.597], [7.016, 0.954, 19.048], [9.956, 8.937, 15.644], [1.286, 9.383, 14.375], [9.445, 0.642, 16.136], [1.518, 3.129, 16.95], [4.181, 1.102, 19.192], [7.381, 9.942, 16.283], [9.192, 0.978, 19.459], [3.3, 1.603, 16.948], [1.43, 0.928, 19.194], [4.454, 6.337, 13.795], [1.954, 8.87, 16.907], [4.714, 0.417, 14.955], [5.025, 9.741, 13.524], [9.72, 9.997, 18.07], [1.172, 4.007, 19.406], [7.624, 7.918, 15.936], [5.162, 4.313, 13.501], [5.495, 0.938, 17.125]]}, "structure_after_r2SCAN": {"cell_angstrom": [10.5, 10.5, 30.0], "elements": "Si O O O O Si O Si O O O O O O O O Si O O O O Si Si O Si Si Si Si O O O O O O O O O Si O O O Si Si O O O Si O Si Si Si Si O O Si O O O O O O O Si Si O O Si Si O Si O O Hf O O O Hf O O Hf O Hf Hf Hf O O O Hf Hf Hf O O O O O O O O O O O Hf O Hf Hf O O O Hf Hf O Hf O Hf O O O O O Hf Hf O O O O O Hf O O O O Hf Hf O Hf O O O O O O O Hf Hf O O O Dy O O O Dy Dy O O O Pa O O Pa O O Pa O O Pa O Dy", "tags": "111110011001101000000000011101110111111111001001100110110110101100000001212111111121211212121212122122221121111111212222212221112212211122221222111111111111111111111111", "positions_angstrom": [[2.559, 0.064, 11.314], [5.98, 3.345, 11.046], [8.652, 1.326, 11.427], [4.032, 0.102, 10.577], [4.256, 1.94, 12.423], [8.188, 0.898, 7.054], [1.486, 5.811, 5.405], [2.764, 2.492, 12.753], [10.458, 9.391, 12.682], [5.612, 6.841, 7.402], [10.018, 4.666, 8.664], [8.392, 3.604, 10.23], [8.946, 1.585, 14.116], [2.063, 1.444, 8.025], [8.78, 9.001, 10.617], [3.98, 1.221, 6.076], [5.26, 0.381, 6.647], [0.76, 6.857, 7.72], [5.217, 0.581, 8.248], [10.128, 4.132, 6.158], [8.543, 2.496, 7.381], [6.962, 6.324, 8.2], [1.515, 7.2, 6.314], [6.756, 0.891, 6.242], [4.861, 9.972, 9.356], [2.01, 5.358, 11.572], [9.52, 2.507, 10.743], [8.088, 1.08, 12.92], [9.312, 0.175, 6.08], [2.553, 3.874, 11.973], [7.132, 5.665, 11.623], [3.242, 6.291, 12.02], [3.102, 7.544, 6.528], [7.81, 9.921, 12.925], [2.74, 2.523, 14.358], [1.889, 1.393, 11.96], [6.27, 9.463, 9.999], [10.365, 4.32, 13.135], [1.557, 10.205, 10.114], [10.424, 1.767, 9.581], [6.429, 5.308, 9.333], [5.567, 2.863, 12.532], [1.259, 4.335, 6.119], [4.125, 8.691, 8.663], [1.603, 5.588, 10.014], [7.865, 5.227, 7.335], [2.407, 1.551, 6.395], [6.911, 6.252, 14.195], [7.928, 6.05, 12.958], [0.943, 5.465, 8.542], [9.067, 4.085, 7.414], [7.748, 9.163, 9.387], [8.669, 7.482, 12.852], [0.387, 9.993, 7.944], [9.018, 8.954, 12.22], [10.386, 3.243, 11.887], [1.448, 0.438, 5.699], [5.604, 8.221, 15.082], [1.192, 0.677, 15.277], [7.754, 7.709, 8.633], [0.712, 5.6, 12.519], [8.077, 10.421, 8.399], [7.038, 4.446, 10.544], [2.24, 1.834, 15.754], [0.643, 8.482, 5.762], [5.111, 9.277, 6.323], [0.287, 9.986, 6.321], [4.492, 8.036, 7.206], [2.027, 2.975, 5.661], [0.948, 0.635, 8.946], [1.867, 4.512, 7.622], [0.34, 3.906, 14.577], [8.596, 9.584, 22.757], [9.191, 2.615, 20.517], [4.716, 9.577, 24.244], [6.232, 2.671, 20.744], [5.845, 0.77, 20.322], [3.382, 9.282, 20.436], [9.043, 7.534, 18.442], [2.738, 2.404, 18.67], [3.735, 7.159, 18.38], [4.866, 7.799, 20.197], [0.762, 0.823, 23.854], [5.126, 4.189, 20.251], [7.481, 0.835, 22.474], [4.302, 5.839, 15.722], [8.806, 6.099, 20.638], [6.013, 0.83, 23.868], [0.213, 7.908, 17.168], [3.353, 6.068, 22.763], [9.259, 6.465, 16.098], [1.907, 9.57, 24.282], [9.166, 4.703, 18.481], [4.716, 6.072, 24.245], [3.586, 5.99, 20.658], [1.908, 6.068, 24.282], [2.904, 9.659, 12.596], [7.161, 6.084, 24.296], [1.911, 2.569, 24.281], [4.552, 9.366, 17.553], [4.766, 4.328, 22.28], [0.764, 7.821, 23.859], [4.762, 0.825, 22.282], [0.763, 4.32, 23.858], [2.326, 5.77, 19.039], [6.132, 9.259, 20.338], [4.719, 2.58, 24.237], [6.586, 6.55, 17.154], [5.363, 4.559, 16.986], [10.064, 7.83, 20.207], [1.142, 8.393, 19.041], [7.653, 5.965, 18.854], [0.823, 6.129, 20.311], [10.138, 4.405, 20.193], [10.009, 0.835, 22.27], [3.476, 2.907, 20.549], [10.013, 7.829, 22.275], [4.766, 7.82, 22.285], [9.966, 9.584, 24.228], [6.012, 4.33, 23.87], [8.599, 6.084, 22.763], [6.492, 4.297, 18.592], [7.484, 7.832, 22.477], [7.162, 2.581, 24.29], [7.158, 9.582, 24.287], [9.113, 9.582, 20.573], [3.958, 7.849, 16.427], [6.128, 6.198, 20.183], [2.235, 0.82, 22.466], [9.967, 6.078, 24.236], [6.575, 1.678, 13.032], [8.597, 2.585, 22.759], [3.352, 9.571, 22.765], [1.203, 6.112, 17.332], [2.726, 9.765, 18.618], [5.65, 2.844, 16.301], [10.01, 4.332, 22.274], [2.239, 7.819, 22.473], [7.483, 4.337, 22.479], [2.235, 4.32, 22.468], [9.609, 2.076, 17.462], [9.969, 2.58, 24.23], [6.014, 7.828, 23.872], [3.351, 2.572, 22.76], [5.416, 8.009, 12.428], [3.868, 4.298, 18.36], [8.831, 4.794, 13.272], [10.462, 4.264, 16.698], [3.291, 7.867, 14.391], [7.246, 0.824, 18.829], [10.012, 8.809, 15.449], [1.431, 9.215, 14.264], [9.514, 0.541, 15.895], [1.751, 3.005, 16.774], [4.387, 1.019, 18.994], [7.475, 9.866, 16.081], [9.436, 0.874, 19.229], [3.275, 1.178, 16.853], [1.535, 0.846, 19.072], [4.656, 6.288, 13.615], [2.096, 8.742, 16.627], [4.724, 0.281, 14.853], [5.128, 9.716, 13.364], [9.911, 9.928, 17.832], [1.284, 3.881, 19.145], [7.772, 7.827, 15.761], [5.262, 4.182, 13.403], [5.628, 0.754, 16.98]]}, "notes_on_the_results": {"known_limit": "Where our DFT code holds a lanthanide's 4f shell in the core, it uses pslibrary's PAW files with an added f projector. That projector was set by agreement with VASP, so a repeat in VASP isn't wholly independent. "}, "run_times": ["melt and quench of 2 cells with the learned potential PET-MAD, 64 runs (168 atoms): 2,068 to 5,717 s each on 4 vCPUs (AMD EPYC, Intel Xeon).", "r²SCAN relaxation in our DFT code, 128 runs (168 atoms): 324 to 1,745 s each on 16 vCPUs (AMD EPYC, Intel Xeon).", "HSE06 single point in our DFT code, 4 runs (168 atoms): 558 to 1,203 s each on 16 vCPUs (AMD EPYC, Intel Xeon)."]}